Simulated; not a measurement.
{"formula": "BaMg2P2", "space_group": "P-3m1", "property": "surface energy and band edges", "of": {"face": "(0 0 0 1)", "termination": "Mg, with P at 0.76 Å beneath it as cut"}, "method": {"name": "r²SCAN+rVV10 on a slab, with HSE06 for the band edges that are marked so", "program": "dft", "known_error": "In our tests on ten faces, ionisation energies were on average 0.4 eV off in HSE06 and 0.8 in r²SCAN, and up to 1.1 and 1.7 too low (MgO), and seven faces' affinities 0.3 and 0.4 eV off on average, and up to 0.9 and 1.2; the surface energy is untested."}, "notes": ["The cut breaks 12.2 Mg–P (2.62 Å) bonds per nm², for the two new faces together.", "The slab is bare and stoichiometric. A learned potential (PET-OMat) chose its cut and starting positions, from which r²SCAN+rVV10 relaxed it, with its middle held. A reconstruction may have been missed.", "The remaining notes are on the crystal's structure and ground state.", "The gap in r²SCAN+rVV10 is typically 20 to 30% too narrow, by our tests."], "structure": {"cell": {"a": 4.354, "c": 7.581}, "sites": [["Ba", "1a", 0, 0, 0], ["Mg", "2d", "1/3", "2/3", 0.3772], ["P", "2d", "1/3", "2/3", 0.7231]], "relaxed_in": "r²SCAN+rVV10", "starting_structure": "a calculated one from the Materials Project", "slab": {"atoms": 15, "thickness_A": 22.7, "surface_cell": {"a": 4.35, "b": 4.35, "gamma": 120.0}}}, "values": {"surface_energy_J_per_m2": 0.89, "ionisation_energy_eV": 4.12, "electron_affinity_eV": 2.67, "ionisation_energy_hse06_eV": 4.27, "electron_affinity_hse06_eV": 2.48, "gap_at_face_eV": 1.45, "tensile_surface_stress_averaged_over_directions_N_per_m": 1.0, "outer_atoms_move_out_from_slab_middle_A": {"Mg": -0.14}}, "ground_state": {"method": "r²SCAN+rVV10", "program": "dft", "energy_above_hull_meV_per_atom": 0, "magnetic_order": "none"}, "notes_on_the_results": {"notes": ["Another cut of this face gives 1.05 J/m²."]}, "run_times": {"this_property": ["The learned potential PET-OMat, first guess at the structure, which DFT may not use (5 atoms): 10 s on 4 vCPUs (Intel Xeon).", "The learned potential PET-OMat, screening and relaxations of candidate slabs, 3 runs (at most 128 atoms): from 21 s (1 face) to 1.9 min (12 faces) on 16 vCPUs (Intel Xeon), summing to 2.8 min.", "r²SCAN+rVV10 relaxation in a fixed cell (25 atoms, 8 k-points, cell with vacuum, 4 steps): 11 s on 16 vCPUs (AMD EPYC).", "r²SCAN+rVV10 single point (25 atoms, 15 k-points, cell with vacuum): 7 s on 16 vCPUs (AMD EPYC).", "r²SCAN+rVV10 single point (5 atoms, 120 k-points): 12 s on 4 vCPUs (Intel Xeon Platinum 8175M).", "r²SCAN+rVV10 relaxation in a fixed cell, 3 runs (cell with vacuum): from 7 s (15 atoms, 16 k-points, 2 steps) to 54 s (35 atoms, 8 k-points, 4 steps) on 4 vCPUs, summing to 75 s.", "r²SCAN+rVV10 relaxation in a fixed cell, 4 runs (cell with vacuum): from 18 s (20 atoms, 12 k-points, 5 steps) to 32 s (30 atoms, 18 k-points, 4 steps) on 16 vCPUs (Intel Xeon), summing to 96 s.", "r²SCAN+rVV10 single point, 9 runs: from 4 s (10 atoms, 25 k-points, cell with vacuum) to 46 s (35 atoms, 15 k-points, cell with vacuum) on 4 vCPUs, summing to 2.0 min.", "r²SCAN+rVV10 single point, 5 runs (cell with vacuum): from 12 s (20 atoms, 28 k-points) to 22 s (30 atoms, 28 k-points) on 16 vCPUs (Intel Xeon), summing to 83 s.", "r²SCAN+rVV10 single point with band energies, 4 runs (cell with vacuum): from 6 s (15 atoms, 25 k-points, bands at 16 k-points) to 65 s (35 atoms, 15 k-points, bands at 32 k-points) on 16 vCPUs (Intel Xeon), summing to 3.0 min.", "r²SCAN+rVV10 single point with band energies, 2 runs (5 atoms, bands at 1 k-point): 3 s (144 k-points) and 4 s (75 k-points) on 4 vCPUs.", "HSE06 single point (5 atoms, 144 k-points): 6 s on 16 vCPUs (AMD EPYC).", "HSE06 single point, 4 runs (cell with vacuum): from 8 s (10 atoms, 9 k-points) to 80 s (40 atoms, 4 k-points) on 16 vCPUs (Intel Xeon), summing to 3.6 min.", "Together these used 3.7 vCPU-hours.", "These runs were for 4 cuts of its faces together."]}}